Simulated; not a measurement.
{"formula": "Ba2Ga3Si", "space_group": "Fmmm", "property": "relaxed structure and formation energy", "method": {"name": "r²SCAN", "program": "dft", "known_error": "On alloys and other crystals with few anions or none in our tests, it missed measured formation enthalpies by 0.05 eV per atom and volumes by 1.5% on average. Its competing phases and elements may have used one too. Put on one zero, their energies agreed within 0.13 meV per atom in nine of ten, but about one magnetic run in fifty ended in another state."}, "notes": ["A learned potential took the relaxation's first steps, and DFT finished it. No distortion of lower symmetry was looked for, except any that an order of spins or orbitals brings, so the crystal may be unstable against one.", "The hull is built from a list of measured and predicted phases of these elements, in the same method. Most of those were relaxed by a learned potential and then loosely by DFT, which in a few left the potential's cell as it was.", "The states at the Fermi level are averaged over about 0.1 eV.", "A label such as Ba1 counts that element's sites, in the structure's order.", "The formation energy is relative to bcc Ba, α-Ga and diamond Si.", "Our list of phases has no other structure of this formula, so none was compared."], "structure": {"cell": {"a": 8.672, "b": 10.271, "c": 15.012}, "sites": [["Ba", "8f", 0.25, 0.25, 0.25], ["Ba", "8h", 0, 0.2436, 0], ["Ga", "8i", 0, 0, 0.3325], ["Ga", "16n", 0.2496, 0, 0.084], ["Si", "8i", 0, 0, 0.1673]], "relaxed_in": "r²SCAN", "before_relaxation": {"source": "a calculated one from the Open Quantum Materials Database", "space_group": "Fmmm", "cell": {"a": 8.737, "b": 10.227, "c": 15.139}, "sites": [["Ba", "8f", 0.25, 0.25, 0.25], ["Ba", "8h", 0, 0.2445, 0], ["Ga", "8i", 0, 0, 0.3319], ["Ga", "16n", 0.2487, 0, 0.0844], ["Si", "8i", 0, 0, 0.1672]]}}, "values": {"formation_energy_eV_per_atom": -0.585, "energy_above_hull_meV_per_atom": 0, "cohesive_energy_eV_per_atom": 3.46, "band_gap_eV": 0.0, "states_at_fermi_level_per_eV_per_atom": 0.4, "unenhanced_sommerfeld_coefficient_mJ_per_K2_per_mol_of_atoms": 0.95, "density_g_per_cm3": 5.09, "volume_Å3_per_atom": 27.86, "magnetic_order": "none", "dimensions_of_bonding": 3, "is_polar": false, "nearest_neighbours_Å": {"Ga–Si": 2.48, "Ba–Ga": 3.54}, "neighbours": {"Ba1": "8 Ga at 3.58 Å, 4 Si at 3.58 Å and 6 Ba (4 at 4.33 and 2 at 4.34 Å)", "Ba2": "10 Ga (4 at 3.54 and 6 at 3.64 Å), 2 Si at 3.54 Å and 6 Ba (4 at 4.33 and 2 at 4.34 Å)", "Ga1": "1 Si at 2.48 Å, 2 Ga at 2.51 Å and 6 Ba (4 at 3.58 and 2 at 3.64 Å)", "Ga2": "1 Si at 2.50 Å, 2 Ga at 2.51 and 2.52 Å and 6 Ba (2 at 3.54, 2 at 3.58 and 2 at 3.64 Å)", "Si": "3 Ga (1 at 2.48 and 2 at 2.50 Å) and 6 Ba (2 at 3.54 and 4 at 3.58 Å)"}, "lowest_mixture_of_other_formulas": [{"formula": "Ba3Ga4Si2", "space_group": "C2/m", "share_of_atoms": 0.5, "formation_energy_eV_per_atom": -0.576, "structure_is_from": "Alexandria"}, {"formula": "Ba3Ga5Si", "space_group": "P-62m", "share_of_atoms": 0.5, "formation_energy_eV_per_atom": -0.585, "structure_is_from": "our own calculations"}], "energy_above_that_mixture_meV_per_atom": -5}, "notes_on_the_results": {"notes": ["The relaxed crystal is itself among the listed phases, one from OQMD.", "No lower state came from starting with parallel or opposed spins."]}, "run_times": {"relaxation_and_ground_state": ["The learned potential PET-MAD, first guess at the structure, which DFT may not use (12 atoms): 11 s on 4 vCPUs (Intel Xeon).", "r²SCAN single point, 5 runs (12 atoms): from 16 s (96 k-points, light settings) to 33 s (96 k-points, spin-polarised, light settings) on 4 vCPUs (AMD EPYC), summing to 2.2 min.", "r²SCAN single point, 5 runs: from 11 s (12 atoms, 288 k-points) to 24 s (24 atoms, 48 k-points, spin-polarised, light settings) on 16 vCPUs (AMD EPYC), summing to 78 s.", "r²SCAN relaxation (12 atoms, 128 k-points, 6 steps): 13 s on 16 vCPUs (AMD EPYC).", "r²SCAN single point with band energies (12 atoms, 144 k-points, bands at 137 k-points): 19 s on 16 vCPUs (AMD EPYC).", "Together these used 39 vCPU-minutes."]}}